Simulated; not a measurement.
{"formula": "K2Fe(AsO4)2", "space_group": "P-3", "property": "relaxed structure and formation energy", "method": {"name": "r²SCAN+U (U = 2.5 eV on Fe)", "program": "dft", "known_error": "On oxides and halides with a U in our tests, it missed measured formation enthalpies by 0.03 eV per atom and volumes by 1% on average. Its competing phases and elements may have used any of our builds. Put on one zero, their energies agreed within 0.13 meV per atom in nine of ten, but about one magnetic run in fifty ended in another state."}, "notes": ["A learned potential took the relaxation's first steps, and DFT finished it. No distortion of lower symmetry was looked for, except any that an order of spins or orbitals brings, so the crystal may be unstable against one.", "The hull is built from a list of measured and predicted phases of these elements, in the same method. Most of those were relaxed by a learned potential and then loosely by DFT, which in a few left the potential's cell as it was.", "The energies of the metals with a U, and of O₂, F₂ and Cl₂, each have a shift that is fitted to measured formation enthalpies.", "A label such as O1 counts that element's sites, in the structure's order.", "The formation energy is relative to bcc K, Fe's fitted energy, black As (not its usual form) and O₂'s fitted energy.", "Our list of phases has no other structure of this formula, so none was compared.", "Its gap is called direct or indirect in the zone of the magnetic cell, which is twice as large as the crystal's primitive cell and folds its bands.", "In our tests on oxides, the gap in r²SCAN with a U missed measured ones by 0.5 eV on average, and was about as often too wide as too narrow.", "r²SCAN+U can choose the wrong magnetic order, or give one to a crystal that really has none."], "caution": "Some of these results are doubtful; see the notes after them.", "structure": {"cell": {"a": 5.046, "c": 9.201}, "sites": [["K", "2d", "1/3", "2/3", 0.3562], ["Fe", "1a", 0, 0, 0], ["As", "2d", "1/3", "2/3", 0.8245], ["O", "2d", "1/3", "2/3", 0.6431], ["O", "6g", 0.0294, 0.3264, 0.8767]], "relaxed_in": "r²SCAN+U (U = 2.5 eV on Fe)", "before_relaxation": {"source": "a calculated one, made by putting other elements into a structure from the Materials Project or the Crystallography Open Database and relaxing it with the learned potential PET-OMat", "space_group": "P-3", "cell": {"a": 5.207, "c": 9.286}, "sites": [["K", "2d", "1/3", "2/3", 0.3526], ["Fe", "1a", 0, 0, 0], ["As", "2d", "1/3", "2/3", 0.8229], ["O", "2d", "1/3", "2/3", 0.6384], ["O", "6g", 0.0359, 0.329, 0.8733]]}}, "values": {"formation_energy_eV_per_atom": -1.617, "energy_above_hull_meV_per_atom": 83, "band_gap_eV": 0.62, "gap_is_direct": false, "least_direct_gap_eV": 0.64, "density_g_per_cm3": 3.37, "volume_Å3_per_atom": 15.61, "magnetic_order": "antiferromagnetic", "kind_of_order_is_decided_in_this_method": true, "net_moment_μB_per_formula_unit": 0.0, "dimensions_of_bonding": 3, "is_polar": false, "nearest_neighbours_Å": {"As–O": 1.67, "Fe–O": 1.94, "K–O": 2.64}, "neighbours": {"K": "7 O (1 at 2.64, 3 at 2.83 and 3 at 2.91 Å)", "Fe": "6 O at 1.94 Å [FeO₆ octahedron]", "As": "4 O (1 at 1.67 and 3 at 1.70 Å) [AsO₄ tetrahedron, angles 106 to 112°]", "O1": "1 As at 1.67 Å and 4 K (1 at 2.64 and 3 at 2.91 Å)", "O2": "1 As at 1.70 Å, 1 Fe at 1.94 Å (As–O–Fe 132°) and 1 K at 2.83 Å"}, "shortest_distances_of_other_pairs_Å": {"K–K": 3.94}, "lowest_mixture_of_other_formulas": [{"formula": "K2Fe2O(AsO4)2", "space_group": "Pnma", "share_of_atoms": 0.346, "formation_energy_eV_per_atom": -1.768, "structure_is_from": "the Materials Project"}, {"formula": "KFeAs2O7", "space_group": "P-1", "share_of_atoms": 0.339, "formation_energy_eV_per_atom": -1.678, "structure_is_from": "the Materials Project"}, {"formula": "K5As3O10", "space_group": "P2_12_12_1", "share_of_atoms": 0.277, "formation_energy_eV_per_atom": -1.878, "structure_is_from": "the Materials Project"}, {"formula": "O2", "share_of_atoms": 0.038}], "energy_above_that_mixture_meV_per_atom": 83}, "notes_on_the_results": {"notes": ["Through its 6 O, Fe shares corners with 6 As. Through its 4 O, As shares corners with 3 Fe. That count leaves out K.", "A distortion to a lower symmetry strains the crystal by up to 2.5% and shifts atoms by up to 0.09 Å, which is averaged out in the structure that is given. Before that averaging, Fe has 6 O (4 at 1.89 and 2 at 2.05 Å).", "Occupations of the d shells' natural orbitals, out of 1 for each spin, with U = 2.5 eV on Fe: Fe, majority 0.99 × 4, 0.75 and minority 0.33, 0.27, 0.15, 0.12, 0.11.", "The electrons with a U may settle in several states, and this is the lowest that a search found in this cell."]}, "run_times": {"relaxation_and_ground_state": ["The learned potential PET-OMat, first guess at the structure, which DFT may not use (13 atoms): 7 s on 4 vCPUs (Intel Xeon).", "r²SCAN+U single point, 12 runs (13 atoms): from 8 s (196 k-points, light settings) to 43 s (75 k-points, spin-polarised) on 4 vCPUs, summing to 5.0 min.", "r²SCAN+U single point, 38 runs (spin-polarised): from 5 s (13 atoms, 150 k-points, light settings) to 48 s (26 atoms, 96 k-points, light settings) on 16 vCPUs, summing to 10 min.", "r²SCAN+U search for the lowest filling of the orbitals, 5 runs (spin-polarised, light settings): from 10 s to 3.2 min (both of those: 13 atoms, 18 k-points) on 4 vCPUs, summing to 5.9 min.", "r²SCAN+U relaxation, 8 runs (13 atoms, spin-polarised): from 16 s (196 k-points, 7 steps) to 78 s (224 k-points, 14 steps) on 16 vCPUs (Intel Xeon), summing to 4.4 min.", "r²SCAN+U single point (13 atoms, 75 k-points, spin-polarised): 43 s on 4 vCPUs (Intel Xeon).", "r²SCAN+U single point with band energies, 2 runs (26 atoms, 112 k-points, spin-polarised): 27 s (bands at 68 k-points) and 72 s (bands at 200 k-points) on 16 vCPUs.", "Together these used 5.1 vCPU-hours."]}}